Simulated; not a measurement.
{"formula": "K2CaPaSe4", "space_group": "P2/m", "property": "band gap", "method": {"name": "HSE06, without phonons or spin–orbit coupling", "program": "dft", "known_error": "We have no test on such magnets, and in our tests on four magnetic dioxides of actinides HSE06 missed the measured gap by 0.3 eV on average."}, "notes": ["Whether the gap is direct is judged in the zone of the magnetic cell, which is twice as large as the crystal's primitive cell and folds its bands.", "Spin–orbit coupling, which is left out, splits a partly filled f shell, and may change this gap markedly.", "The remaining notes are on the crystal's structure and ground state.", "Few compounds of Pa have been made, so a missing competing phase is likelier than usual.", "A partly filled 5f shell has several states in r²SCAN, and a calculation can end in one that is up to 0.1 eV per atom above the lowest, with another gap and another ranking of the magnetic orders.", "r²SCAN puts the filled 5f levels of protactinium too high and the empty ones too low, so the real gap may be much wider than r²SCAN's.", "r²SCAN+rVV10 can choose the wrong magnetic order, or give one to a crystal that really has none."], "caution": "The crystal's structure or ground state is in some doubt; see the notes after the results.", "values": {"band_gap_eV": 2.21, "gap_type": "indirect, but nearly direct", "least_direct_gap_eV": 2.22, "band_gap_with_spin_orbit_eV": null}, "structure": {"cell": {"a": 7.356, "b": 4.294, "c": 7.917, "beta": 108.06}, "sites": [["K", "1a", 0, 0, 0], ["K", "1e", 0.5, 0.5, 0], ["Ca", "1f", 0, 0.5, 0.5], ["Pa", "1g", 0.5, 0, 0.5], ["Se", "2m", 0.2482, 0, 0.7087], ["Se", "2n", 0.2715, 0.5, 0.2897]], "relaxed_in": "r²SCAN+rVV10", "starting_structure": "a calculated one from the Alexandria database"}, "ground_state": {"method": "r²SCAN+rVV10", "program": "dft", "energy_above_hull_meV_per_atom": 3, "band_gap_eV": 0.82, "band_gap_with_spin_orbit_eV": 0.67, "magnetic_order": "antiferromagnetic"}, "notes_on_the_results": {"notes": ["HSE06 with spin–orbit coupling isn't set up here for magnets. The change that the coupling makes in r²SCAN+rVV10 would leave a gap of 2.05 eV, but what it does to this partly filled shell there needn't hold in HSE06.", "The remaining notes are on the crystal's structure and ground state.", "The ground state's moments on protactinium are the spins alone, without the orbital moments that spin–orbit coupling brings. The real moments on protactinium, and their order, may be quite different, or they may vanish."]}, "run_times": {"this_property": ["HSE06 single point with band energies, 2 runs (16 atoms, 20 k-points, bands at 7 k-points, spin-polarised): 11 to 13 min each on 16 vCPUs.", "PBEsol+U single point, 3 runs (16 atoms, 6 k-points, spin-polarised): 14 to 76 s each on 4 vCPUs (Intel Xeon), summing to 2.2 min.", "PBEsol+U search for the lowest filling of the orbitals (16 atoms, 6 k-points, spin-polarised, light settings): 3.6 min on 4 vCPUs (Intel Xeon).", "Together these used 6.9 vCPU-hours."]}}